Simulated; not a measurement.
{"material": "Al₀.₂₅Ga₀.₇₅N/GaN on ZnO(0001)", "family": "junctions of wurtzite nitrides and oxides", "design": {"substrate": "ZnO", "face": "0001", "first": "Al0.25Ga0.75N", "second": "GaN"}, "junction": "Al₀.₂₅Ga₀.₇₅N/GaN on ZnO(0001)", "substrate": "ZnO", "face": "0001", "method": "VASP. Each layer is strained to the substrate's lattice and relaxed in r²SCAN+rVV10. Its band edges are HSE06's, plus the shift that spin–orbit coupling gives the valence edge in r²SCAN. A superlattice of the two, relaxed in r²SCAN, lines them up. An alloy's conduction edge is the centre of its lowest unfolded valley.", "check_against_measurements": {"summary": "Against ten measured wurtzite junctions, all with GaN or ZnO as one side, changes in the barrier for holes were worse than predicting none. That comes from ScAlN on GaN, which missed a second-hand value (Jin et al., 2020, as quoted by Lonergan et al., 2026) by 0.79 eV. Our DFT code gives the same barrier within 0.01, and the cause is unchecked. Scandium was left out of these rules after that was seen. The other nine missed by 0.07 on average, where their measured barriers average only 0.11 and none is over 0.25, so they miss the bar too. Of four barriers for electrons, two came out at about half the measured value, and one at over twice it. Larger barriers are unchecked, and the gaps weren't scored.", "properties": {"barrier for electrons": {"bar": "missed, with only four measured junctions against the six needed, which were 0.18 eV off on barriers that average 0.33", "least_change_taken_as_resolved": "0.35 eV"}, "barrier for holes": {"bar": "missed, with an error in a change of 0.25 eV, or 0.09 without one junction with scandium, where predicting no change has 0.17 and the bar is half of that", "least_change_taken_as_resolved": "0.35 eV"}}, "failed": {"barrier for holes, counting one junction with scandium, which was then left out of the family": "an error in a change of 0.25 eV, against a bar of 0.09 and 0.17 for predicting no change"}}, "limits": "The atoms are at rest and the interfaces abrupt. Each layer is taken as coherent and uniform, whether or not it could be grown so. This method's gaps are mostly too small, by up to about 0.3 eV in cubic III–V compounds, 0.5 in cubic II–VI ones and 0.9 in ZnO, so it can close a narrow gap that is really open. On this polar face the layers' polarisation gives them fields. The barriers are the steps at the interfaces, without those. An alloy's small cell can split its top valence bands without any strain, which lifts its valence edge. The small cell also mixes the valleys, so the conduction edge can lie 0.3 eV above the cell's lowest level, and is then uncertain by about 0.1. The line-up is the mean over two cuts of the alloy's cell, of which the first is shown.", "definition": "A barrier is the step in energy that a carrier meets in passing from the first layer into the second, as the mean of the superlattice's two interfaces. For electrons it is the second layer's conduction edge less the first's, and for holes the first layer's valence edge less the second's.", "barriers_eV": {"HSE06": {"electrons": -0.271, "holes": -0.139}, "HSE06 with spin–orbit coupling": {"electrons": -0.271, "holes": -0.139}}, "alignment_as_calculated": "of type I, with both carriers in the second layer, though its smaller barrier is near enough to zero for the method's error to change the type", "fields_along_0001_in_the_superlattices_layers_MV_per_cm": [1.0, -1.1], "first_layer": {"material": "Al0.25Ga0.75N", "cell": "one special quasirandom structure of 32 atoms", "unstrained_a_by_Vegards_law_A": 3.162, "mean_strain_in_plane_percent": 2.09, "strain_along_growth_axis_percent": -0.91, "mean_tensile_stress_in_plane_GPa": 9.1, "mean_bond_lengths_A": {"Al–N": 1.916, "Ga–N": 1.967}, "band_gap_eV": {"HSE06": 3.445, "HSE06 with spin–orbit coupling": 3.445}, "HSE06_valleys_above_conduction_edge_eV": {"Γ": [0.0], "U": [2.03, 2.02, 2.02], "M": [2.61, 2.59, 2.59], "K": [2.95]}, "r2SCAN_splitting_of_top_two_valence_bands_by_strain_and_the_cells_low_symmetry_eV": 0.164, "structure_before_relaxing": {"cell_A": [[6.456, 0.0, 0.0], [-3.228, 5.591, 0.0], [0.0, 0.0, 10.13]], "symbols": ["Al", "N", "Ga", "N", "Ga", "N", "Ga", "N", "Ga", "N", "Al", "N", "Ga", "N", "Ga", "N", "Ga", "N", "Ga", "N", "Al", "N", "Ga", "N", "Ga", "N", "Ga", "N", "Al", "N", "Ga", "N"], "positions_A": [[0.0, 1.864, 1.266], [0.0, 1.864, 3.166], [1.614, 0.932, 3.799], [1.614, 0.932, 0.633], [0.0, 1.864, 6.331], [0.0, 1.864, 8.23], [1.614, 0.932, 8.863], [1.614, 0.932, 5.698], [-1.614, 4.659, 1.266], [-1.614, 4.659, 3.166], [0.0, 3.727, 3.799], [0.0, 3.727, 0.633], [-1.614, 4.659, 6.331], [-1.614, 4.659, 8.23], [0.0, 3.727, 8.863], [0.0, 3.727, 5.698], [3.228, 1.864, 1.266], [3.228, 1.864, 3.166], [4.842, 0.932, 3.799], [4.842, 0.932, 0.633], [3.228, 1.864, 6.331], [3.228, 1.864, 8.23], [4.842, 0.932, 8.863], [4.842, 0.932, 5.698], [1.614, 4.659, 1.266], [1.614, 4.659, 3.166], [3.228, 3.727, 3.799], [3.228, 3.727, 0.633], [1.614, 4.659, 6.331], [1.614, 4.659, 8.23], [3.228, 3.727, 8.863], [3.228, 3.727, 5.698]]}, "structure_after_relaxing": {"cell_A": [[6.456, 0.0, 0.0], [-3.228, 5.591, 0.0], [0.0, 0.0, 10.162]], "symbols": ["Al", "N", "Ga", "N", "Ga", "N", "Ga", "N", "Ga", "N", "Al", "N", "Ga", "N", "Ga", "N", "Ga", "N", "Ga", "N", "Al", "N", "Ga", "N", "Ga", "N", "Ga", "N", "Al", "N", "Ga", "N"], "positions_A": [[-0.002, 1.865, 1.261], [-0.004, 1.905, 3.17], [1.61, 0.936, 3.792], [1.577, 0.952, 0.677], [0.0, 1.87, 6.322], [-0.0, 1.866, 8.27], [1.616, 0.936, 8.874], [1.649, 0.954, 5.747], [-1.613, 4.657, 1.259], [-1.582, 4.637, 3.223], [0.002, 3.723, 3.793], [0.002, 3.686, 0.672], [-1.606, 4.658, 6.321], [-1.609, 4.66, 8.276], [0.006, 3.727, 8.876], [0.037, 3.746, 5.693], [3.23, 1.864, 1.25], [3.23, 1.866, 3.198], [4.845, 0.933, 3.802], [4.879, 0.949, 0.668], [3.23, 1.863, 6.33], [3.228, 1.86, 8.23], [4.84, 0.928, 8.864], [4.808, 0.913, 5.766], [1.612, 4.659, 1.261], [1.58, 4.64, 3.219], [3.225, 3.727, 3.812], [3.225, 3.729, 0.646], [1.609, 4.658, 6.317], [1.608, 4.659, 8.22], [3.221, 3.726, 8.851], [3.193, 3.706, 5.775]]}}, "second_layer": {"material": "GaN", "cell": "four atoms", "unstrained_a_by_Vegards_law_A": 3.182, "mean_strain_in_plane_percent": 1.45, "strain_along_growth_axis_percent": -0.68, "mean_tensile_stress_in_plane_GPa": 6.2, "mean_bond_lengths_A": {"Ga–N": 1.961}, "band_gap_eV": {"HSE06": 3.035, "HSE06 with spin–orbit coupling": 3.036}, "HSE06_valleys_above_conduction_edge_eV": {"Γ": [0.0], "U": [2.31, 2.31, 2.31], "M": [3.06, 3.06, 3.06], "K": [3.4]}, "r2SCAN_splitting_of_top_two_valence_bands_eV": 0.08, "structure_before_relaxing": {"cell_A": [[3.228, 0.0, 0.0], [-1.614, 2.796, 0.0], [0.0, 0.0, 5.137]], "symbols": ["Ga", "N", "Ga", "N"], "positions_A": [[0.0, 1.864, 1.284], [0.0, 1.864, 3.21], [1.614, 0.932, 3.852], [1.614, 0.932, 0.642]]}, "structure_after_relaxing": {"cell_A": [[3.228, 0.0, 0.0], [-1.614, 2.796, 0.0], [0.0, 0.0, 5.146]], "symbols": ["Ga", "N", "Ga", "N"], "positions_A": [[0.0, 1.864, 1.273], [0.0, 1.864, 3.229], [1.614, 0.932, 3.846], [1.614, 0.932, 0.657]]}}, "superlattice_before_relaxing": {"cell_A": [[6.456, 0.0, 0.0], [-3.228, 5.591, 0.0], [0.0, 0.0, 30.68]], "symbols": ["Al", "N", "Ga", "N", "Ga", "N", "Ga", "N", "Ga", "N", "Al", "N", "Ga", "N", "Ga", "N", "Ga", "N", "Ga", "N", "Al", "N", "Ga", "N", "Ga", "N", "Ga", "N", "Al", "N", "Ga", "N", "Al", "N", "Ga", "N", "Ga", "N", "Al", "N", "Ga", "N", "Ga", "N", "Ga", "N", "Ga", "N", "Ga", "N", "Ga", "N", "Ga", "N", "Ga", "N", "Ga", "N", "Ga", "N", "Ga", "N", "Ga", "N", "Ga", "N", "Ga", "N", "Ga", "N", "Ga", "N", "Ga", "N", "Ga", "N", "Ga", "N", "Ga", "N", "Ga", "N", "Ga", "N", "Ga", "N", "Ga", "N", "Ga", "N", "Ga", "N", "Ga", "N", "Ga", "N"], "positions_A": [[-0.002, 1.865, 1.261], [-0.004, 1.905, 3.17], [1.61, 0.936, 3.792], [1.577, 0.952, 0.677], [0.0, 1.87, 6.322], [-0.0, 1.866, 8.27], [1.616, 0.936, 8.874], [1.649, 0.954, 5.747], [-1.613, 4.657, 1.259], [-1.582, 4.637, 3.223], [0.002, 3.723, 3.793], [0.002, 3.686, 0.672], [-1.606, 4.658, 6.321], [-1.609, 4.66, 8.276], [0.006, 3.727, 8.876], [0.037, 3.746, 5.693], [3.23, 1.864, 1.25], [3.23, 1.866, 3.198], [4.845, 0.933, 3.802], [4.879, 0.949, 0.668], [3.23, 1.863, 6.33], [3.228, 1.86, 8.23], [4.84, 0.928, 8.864], [4.808, 0.913, 5.766], [1.612, 4.659, 1.261], [1.58, 4.64, 3.219], [3.225, 3.727, 3.812], [3.225, 3.729, 0.646], [1.609, 4.658, 6.317], [1.608, 4.659, 8.22], [3.221, 3.726, 8.851], [3.193, 3.706, 5.775], [-0.002, 1.865, 11.424], [-0.004, 1.905, 13.332], [1.61, 0.936, 13.954], [1.577, 0.952, 10.839], [-1.613, 4.657, 11.422], [-1.582, 4.637, 13.386], [0.002, 3.723, 13.955], [0.002, 3.686, 10.834], [3.23, 1.864, 11.412], [3.23, 1.866, 13.36], [4.845, 0.933, 13.964], [4.879, 0.949, 10.83], [1.612, 4.659, 11.424], [1.58, 4.64, 13.381], [3.225, 3.727, 13.974], [3.225, 3.729, 10.808], [-0.0, 1.864, 16.517], [0.0, 1.864, 18.473], [1.614, 0.932, 19.089], [1.614, 0.932, 15.9], [-0.0, 1.864, 21.662], [0.0, 1.864, 23.618], [1.614, 0.932, 24.235], [1.614, 0.932, 21.046], [-0.0, 1.864, 26.808], [0.0, 1.864, 28.764], [1.614, 0.932, 29.381], [1.614, 0.932, 26.191], [-1.614, 4.659, 16.517], [-1.614, 4.659, 18.473], [-0.0, 3.727, 19.089], [-0.0, 3.727, 15.9], [-1.614, 4.659, 21.662], [-1.614, 4.659, 23.618], [-0.0, 3.727, 24.235], [-0.0, 3.727, 21.046], [-1.614, 4.659, 26.808], [-1.614, 4.659, 28.764], [-0.0, 3.727, 29.381], [-0.0, 3.727, 26.191], [3.228, 1.864, 16.517], [3.228, 1.864, 18.473], [4.842, 0.932, 19.089], [4.842, 0.932, 15.9], [3.228, 1.864, 21.662], [3.228, 1.864, 23.618], [4.842, 0.932, 24.235], [4.842, 0.932, 21.046], [3.228, 1.864, 26.808], [3.228, 1.864, 28.764], [4.842, 0.932, 29.381], [4.842, 0.932, 26.191], [1.614, 4.659, 16.517], [1.614, 4.659, 18.473], [3.228, 3.727, 19.089], [3.228, 3.727, 15.9], [1.614, 4.659, 21.662], [1.614, 4.659, 23.618], [3.228, 3.727, 24.235], [3.228, 3.727, 21.046], [1.614, 4.659, 26.808], [1.614, 4.659, 28.764], [3.228, 3.727, 29.381], [3.228, 3.727, 26.191]]}, "superlattice_after_relaxing": {"cell_A": [[6.456, 0.0, 0.0], [-3.228, 5.591, 0.0], [0.0, 0.0, 30.68]], "symbols": ["Al", "N", "Ga", "N", "Ga", "N", "Ga", "N", "Ga", "N", "Al", "N", "Ga", "N", "Ga", "N", "Ga", "N", "Ga", "N", "Al", "N", "Ga", "N", "Ga", "N", "Ga", "N", "Al", "N", "Ga", "N", "Al", "N", "Ga", "N", "Ga", "N", "Al", "N", "Ga", "N", "Ga", "N", "Ga", "N", "Ga", "N", "Ga", "N", "Ga", "N", "Ga", "N", "Ga", "N", "Ga", "N", "Ga", "N", "Ga", "N", "Ga", "N", "Ga", "N", "Ga", "N", "Ga", "N", "Ga", "N", "Ga", "N", "Ga", "N", "Ga", "N", "Ga", "N", "Ga", "N", "Ga", "N", "Ga", "N", "Ga", "N", "Ga", "N", "Ga", "N", "Ga", "N", "Ga", "N"], "positions_A": [[-0.001, 1.866, 1.262], [-0.003, 1.905, 3.168], [1.61, 0.937, 3.791], [1.575, 0.951, 0.671], [-0.0, 1.869, 6.323], [-0.001, 1.865, 8.269], [1.615, 0.935, 8.875], [1.649, 0.954, 5.744], [-1.611, 4.657, 1.262], [-1.581, 4.637, 3.223], [0.002, 3.723, 3.792], [-0.001, 3.684, 0.662], [-1.606, 4.657, 6.321], [-1.61, 4.659, 8.274], [0.006, 3.727, 8.876], [0.037, 3.745, 5.69], [3.229, 1.863, 1.247], [3.23, 1.866, 3.194], [4.845, 0.933, 3.802], [4.881, 0.951, 0.667], [3.23, 1.862, 6.331], [3.228, 1.859, 8.228], [4.84, 0.928, 8.867], [4.807, 0.912, 5.764], [1.611, 4.658, 1.259], [1.579, 4.64, 3.215], [3.224, 3.727, 3.813], [3.228, 3.73, 0.647], [1.608, 4.658, 6.319], [1.608, 4.659, 8.218], [3.221, 3.726, 8.852], [3.192, 3.706, 5.774], [-0.0, 1.867, 11.421], [-0.001, 1.907, 13.325], [1.607, 0.935, 13.956], [1.578, 0.952, 10.837], [-1.611, 4.657, 11.422], [-1.578, 4.638, 13.381], [-0.0, 3.721, 13.956], [0.002, 3.687, 10.83], [3.229, 1.863, 11.416], [3.228, 1.865, 13.363], [4.849, 0.936, 13.958], [4.878, 0.949, 10.831], [1.611, 4.658, 11.428], [1.578, 4.639, 13.384], [3.228, 3.729, 13.97], [3.225, 3.729, 10.809], [0.0, 1.871, 16.519], [0.0, 1.867, 18.478], [1.614, 0.931, 19.09], [1.611, 0.933, 15.912], [-0.0, 1.863, 21.663], [-0.0, 1.863, 23.621], [1.615, 0.932, 24.232], [1.614, 0.932, 21.049], [0.0, 1.863, 26.801], [0.0, 1.863, 28.757], [1.609, 0.933, 29.386], [1.615, 0.932, 26.191], [-1.607, 4.656, 16.513], [-1.61, 4.658, 18.474], [-0.0, 3.728, 19.096], [-0.0, 3.724, 15.857], [-1.615, 4.659, 21.663], [-1.615, 4.659, 23.621], [-0.0, 3.728, 24.232], [-0.0, 3.728, 21.053], [-1.613, 4.66, 26.807], [-1.612, 4.661, 28.768], [-0.0, 3.723, 29.382], [-0.0, 3.728, 26.19], [3.228, 1.863, 16.523], [3.228, 1.863, 18.48], [4.842, 0.931, 19.09], [4.845, 0.934, 15.914], [3.228, 1.864, 21.661], [3.228, 1.864, 23.619], [4.841, 0.932, 24.232], [4.842, 0.932, 21.049], [3.228, 1.862, 26.81], [3.228, 1.861, 28.772], [4.847, 0.933, 29.384], [4.841, 0.932, 26.191], [1.606, 4.656, 16.513], [1.61, 4.658, 18.474], [3.228, 3.729, 19.086], [3.228, 3.728, 15.921], [1.615, 4.659, 21.663], [1.615, 4.659, 23.621], [3.228, 3.727, 24.235], [3.228, 3.728, 21.046], [1.613, 4.66, 26.807], [1.611, 4.66, 28.767], [3.228, 3.729, 29.375], [3.228, 3.727, 26.196]]}, "run_times": ["r²SCAN+rVV10 relaxation of a strained layer in VASP, 2 runs (4 to 32 atoms): 114 to 1,101 s each on 16 vCPUs (AMD EPYC, Intel Xeon).", "r²SCAN and HSE06 levels of a strained layer in VASP, 2 runs (4 to 32 atoms): 253 to 3,614 s each on 16 vCPUs (AMD EPYC, Intel Xeon).", "r²SCAN levels of a strained layer, without and with spin–orbit coupling, in VASP, 2 runs (4 to 32 atoms): 70 to 772 s each on 16 vCPUs (AMD EPYC, Intel Xeon).", "r²SCAN relaxation of the superlattice in VASP, 2 runs (96 atoms): 1,207 to 2,855 s each on 60 vCPUs (AMD EPYC)."]}